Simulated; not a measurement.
{"formula": "Ga3AlN4", "space_group": "Cm", "property": "point defect", "of": {"defect": "N vacancy", "site": ["N", "2a", 0.4379, 0, 0.7712]}, "method": {"name": "HSE06 supercell at one k-point, with the atoms held where r²SCAN left them after a search in PBEsol, and corrected for its size", "program": "VASP 6.6.1, with our DFT code for the band gap and the permittivities, and pydefect 0.10.1 for the correction", "known_error": "Seven anion vacancies' levels were 0.5 eV from measured ones on average."}, "notes": ["The remaining notes are on the crystal's structure and ground state.", "The gap in r²SCAN is typically 20 to 30% too narrow, by our tests."], "caution": "Some of these results are doubtful; see the notes after them.", "values": {"host_band_gap_eV": 3.73, "stable_charges": [3, 2, 1, 0, -1], "transition_levels": [{"charges": "+3/+2", "above_valence_band_eV": 0.41, "below_conduction_band_eV": 3.32}, {"charges": "+2/+1", "above_valence_band_eV": 0.42, "below_conduction_band_eV": 3.31}, {"charges": "+1/0", "above_valence_band_eV": 3.26, "below_conduction_band_eV": 0.47}, {"charges": "0/-1", "above_valence_band_eV": 3.45, "below_conduction_band_eV": 0.28}]}, "structure": {"cell": {"a": 11.647, "b": 3.164, "c": 5.477, "beta": 118.05}, "sites": [["Ga", "2a", 0, 0, 0], ["Ga", "2a", 0.2487, 0, 0.5817], ["Ga", "2a", 0.498, 0, 0.4964], ["Al", "2a", 0.7482, 0, 0.0808], ["N", "2a", 0.1908, 0, 0.1837], ["N", "2a", 0.4379, 0, 0.7712], ["N", "2a", 0.6879, 0, 0.6937], ["N", "2a", 0.9332, 0, 0.2651]], "relaxed_in": "r²SCAN", "starting_structure": "an ordered model of a disordered alloy, made by putting other elements into a structure from the Materials Project or the Crystallography Open Database and relaxing it with the learned potential PET-OMat"}, "ground_state": {"method": "r²SCAN", "program": "our DFT code", "energy_above_hull_meV_per_atom": 4, "magnetic_order": "none"}, "notes_on_the_results": {"notes": ["Charges from +3 to −3 were calculated, in a supercell of 72 atoms whose images lie 9.5 Å apart. There, at one mean-value k-point, away from Γ, VASP relaxed 21 defect structures with PBEsol, and then, with r²SCAN, the best at each charge that the defect held. A relaxation stops, often at its first step in the second functional, once it is predicted to gain under 4 meV more in the first or 8 meV in the second, and that gain is counted. One that runs out of steps may have up to 50 meV left. The size correction (after Kumagai and Oba) uses a static permittivity of 9.0 to 10.1 by axis. Of three sites it is on the one that is lowest at a charge of +3, by 0.25 and 0.87 eV in PBEsol. Its other charges were started only there, and on another site its levels may differ. Of the four sites that N has, only three were calculated.", "VASP then ran HSE06 on five of the defect's structures and on the perfect cell, with the atoms held. Those are the states that were stable in r²SCAN or might become so, and the hybrid hasn't tested any other charge. The valence-band top is the perfect cell's highest level, moved by r²SCAN's step from its k-point to the true top, and the gap of 3.7 eV is HSE06's by our DFT code.", "As the Fermi level rises through the gap, the defect's charge goes from +3 to +2, then +1, then 0, then −1. (+3/+2) lies 0.41 eV above the valence-band top and 3.32 eV below the conduction-band bottom. (+2/+1) lies 0.42 eV above the valence-band top and 3.31 eV below the conduction-band bottom. (+1/0) lies 3.26 eV above the valence-band top and 0.47 eV below the conduction-band bottom. (0/−1) lies 3.45 eV above the valence-band top and 0.28 eV below the conduction-band bottom.", "Counting from the valence-band top, the study from r²SCAN's energies, in the same gap, has (+3/+2) at 0.35 eV; (+2/+1) at 0.42 eV; (+1/0) at 3.12 eV; (0/−1) at 3.40 eV.", "At a charge of +3, its 4 nearest Ga (at first 1.94 Å away) move about 0.4 Å outwards. At a charge of +2, with one unpaired electron and 48% of the atoms' spin on four Ga and two N, its 4 nearest Ga (at first 1.94 Å away) move about 0.2 Å outwards. At a charge of +1, its 4 nearest Ga (at first 1.94 Å away) move by under 0.05 Å on average. At a charge of 0, with one unpaired electron and 60% of the atoms' spin on four Ga and one N, its 4 nearest Ga (at first 1.94 Å away) move about 0.05 Å inwards. At a charge of −1, its 4 nearest Ga (at first 1.94 Å away) move about 0.15 Å inwards.", "The charges +2 and 0 are stable by 0.10 eV at most, which is within this method's error, so they may not all be stable. HSE06 often makes so wide a gap too narrow, by a few tenths of an eV or, in the widest, by over 2 eV, so levels may lie further from one edge or both than is given, and one just inside the true gap may be missed.", "Another form of this crystal is 1 meV per atom lower, so this one may be unstable to a distortion that this supercell can't hold."]}, "run_times": {"this_property": ["Our DFT code, r²SCAN single point (8 atoms, 120 k-points): 7 s on 4 vCPUs (AMD EPYC).", "Our DFT code, HSE06 single point (8 atoms, 135 k-points): 28 s on 16 vCPUs (AMD EPYC).", "Our DFT code, r²SCAN single point with band energies (8 atoms, 243 k-points, bands at 4 k-points): 7 s on 4 vCPUs (AMD EPYC).", "Our DFT code, r²SCAN DFPT Γ-point phonons, permittivity and Born charges with their ground state (8 atoms, 200 k-points, further k-points of its own for the field's response): 19 s on 16 vCPUs (AMD EPYC).", "pydefect, finite-size charge corrections, 28 runs: 2 to 3 s each on 4 vCPUs, summing to 69 s.", "Its runs, timed or not, include those on the perfect crystal, and the semilocal search for the defect's structures."]}}